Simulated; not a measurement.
{"formula": "Mg1.238Ni0.762Si", "space_group": "Fm-3m", "property": "random alloy", "of": {"alloy": "(Mg1-xNix)2Si", "x": 0.381}, "method": {"name": "r²SCAN on a special quasirandom cell of 63 atoms, at 0 K and without the entropy of mixing", "program": "The DFT code, and icet 4.0 for the arrangement", "known_error": "We have no test on such alloys, and in our tests on eight alloys of two metals, the mixing energy missed the measured or fitted one by 17 meV per atom on average, and by 48 in Cu–Au."}, "notes": ["The distances are means over each shared site's 4 nearest atoms in the structure that is given, and leave out any bond that the cell has formed since.", "The formation energy is relative to ferromagnetic fcc Ni, hcp Mg and diamond Si."], "caution": "Some of these results are doubtful; see the notes after them.", "structure": {"cell": {"a": 5.806}, "sites": [[{"Mg": 0.619, "Ni": 0.381}, "8c", 0.25, 0.25, 0.25], ["Si", "4a", 0, 0, 0]], "relaxed_in": "r²SCAN", "starting_structure": "one between the relaxed Mg2Si and Ni2Si, both begun in the structure of Mg2Si, which is a measured one from the Crystallography Open Database"}, "values": {"mixing_energy_meV_per_atom": 64.5, "interaction_parameter_eV_per_shared_site": 0.41, "formation_energy_eV_per_atom": -0.207, "density_g_per_cm3": 3.57, "volume_Å3_per_atom": 15.96, "volume_above_vegards_law_percent": -6.1, "mean_lengths_of_the_given_structures_bonds_Å": {"Mg–Si": 3.01, "Ni–Si": 2.55}}, "ground_state": {"method": "r²SCAN", "program": "dft", "energy_above_hull_meV_per_atom": 170}, "notes_on_the_results": {"notes": ["The cell didn't keep the structure that is given, since its atoms moved up to 2.8 Å from their sites and it was strained by 13%, so its values are those of a distorted form.", "The cell has no gap in r²SCAN, so HSE06 wasn't run.", "Among measured and predicted phases the hull is of MgNiSi (Pnma) and Mg2Si (Fm-3m), and lies 106 meV per atom below the end members in this structure, from which the mixing energy is taken.", "The mixing energy takes the end members on the cell's own k-points, and would be 64.3 meV per atom with them on their usual meshes. In our tests on small cells of metals, the k-points left errors of up to 4 meV per atom in the mixing energy.", "Neither end member was found to have moments, and the cell was calculated without spin. Another cell, which was started with parallel spins on Ni, gave a mixing energy of 64.5 meV per atom, at x = 0.381.", "The structure is the supercell's average, in Mg2Si's symmetry, and the atoms lie up to 2.77 Å from its sites. A learned potential took the relaxation's first steps, and DFT finished it."]}, "run_times": {"this_property": ["r²SCAN single point, 2 runs (3 atoms): 4 s (5×5×5 k-mesh, spin-polarised) and 4 s (9×9×9 k-mesh) on 4 vCPUs (Intel Xeon).", "r²SCAN relaxation (3 atoms, 7×7×7 k-mesh, 4 steps): 5 s on 4 vCPUs (Intel Xeon).", "r²SCAN single point with band energies, 4 runs (3 atoms, 7×7×7 k-mesh): from 2 s (bands at 8 k-points) to 6 s (bands at 17 k-points) on 4 vCPUs (Intel Xeon), summing to 16 s.", "The learned potential PET-OMat, first guess at the structure, which DFT may not use (3 atoms): 8 s on 4 vCPUs (AMD EPYC).", "r²SCAN single point, 7 runs (3 atoms): from 3 s (1,024 k-points, light settings) to 23 s (2,100 k-points) on 4 vCPUs (Intel Xeon), summing to 64 s.", "r²SCAN single point, 2 runs (63 atoms, 100 k-points): 2.5 to 4.0 min each on 16 vCPUs (Intel Xeon).", "r²SCAN relaxation, 5 runs (3 atoms): from 3 s (7×7×7 k-mesh, 2 steps) to 10 s (18×18×18 k-mesh, 5 steps) on 4 vCPUs (Intel Xeon), summing to 30 s.", "r²SCAN relaxation, 3 runs (63 atoms, 48 k-points, 7 steps): from 2.5 min to 7.7 min (spin-polarised) on 16 vCPUs, summing to 14 min.", "r²SCAN single point with band energies (3 atoms, 11×11×11 k-mesh, bands at 199 k-points): 5 s on 4 vCPUs (Intel Xeon).", "The learned potential PET-OMat, relaxations of the shaken end members, with the choice of their supercell (63 atoms): 19 s on 4 vCPUs (Intel Xeon).", "icet and the learned potential PET-OMat, search for a special quasirandom structure, and its relaxation to start DFT from (63 atoms): 86 s on 4 vCPUs (Intel Xeon).", "Together these used 5.7 vCPU-hours.", "Its runs, timed or not, include those on its pure end members."]}}